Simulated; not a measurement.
{"formula": "Cu2Ga2TeSe3", "space_group": "C2", "property": "lattice thermal conductivity", "of": {"temperature_K": 300}, "method": {"name": "the phonons' Boltzmann equation with three-phonon, four-phonon and isotope scattering, and wave-like tunnelling between branches, on forces from r²SCAN", "program": "The DFT code, phono3py 4.13 and FourPhonon 1.3, with our own scripts for the force constants", "known_error": "In our test of r²SCAN near 300 K on 44 crystals that are bonded in three dimensions, it lay typically 13% above single crystals' measured values and 50% above polycrystals', and one in ten was off by a factor of 2."}, "notes": ["Te and Se are ordered here on sites with like surroundings, over which a real sample may mix them at random. The conductivity is the ordered model's. Scattering by disorder is left out, so the disordered alloy's may be several times lower, above all where it mixes unlike masses.", "The conductivity is a mean over directions, for the perfect lattice as it is at 0 K, whether or not that survives to this temperature.", "The force constants were fitted to the forces in 178 randomly displaced supercells, with Born charges found by perturbation theory with r²SCAN.", "The strongest bonds set the cubic forces' share, which says little of a loosely held atom.", "The carriers' medians are weighted by the heat that each mode carries, and that of the free path needn't be the product of the other two. These medians follow whichever modes still carry the heat, so more scattering can raise them.", "Branches are counted from the lowest at each wavevector.", "The phonons' mesh has 1,210 wavevectors, and a listed mode's share of the heat is that of all its equivalent wavevectors together. The modes nearest Γ also stand for the longer waves that the mesh misses, so their shares, and those of the lowest frequencies, depend on the mesh.", "Tunnelling between branches is in the conductivity, and is left out of the shares of the heat and of the medians.", "The grains' walls are taken to scatter every phonon. The values by axis within one grain have the bulk crystal's tunnelling.", "An element's sites are numbered in the order in which the structure lists them.", "Wavevectors q are in the reciprocal axes of the conventional cell.", "The values leave out spin–orbit coupling.", "The remaining notes are on the crystal's structure and ground state.", "r²SCAN puts Cu's and Ag's filled d levels too high, so such a compound's gap is typically 0.6 to 1.1 eV too narrow, and can close."], "values": {"conductivity_W_per_m_K": 7.0, "conductivity_by_axis_W_per_m_K": {"a": 7.5, "b": 6.5, "c": 7.0}, "isotopically_pure_conductivity_W_per_m_K": 7.1, "conductivity_in_100_nm_grains_W_per_m_K": 3.1, "conductivity_by_axis_within_one_100_nm_grain_W_per_m_K": {"a": 3.1, "b": 3.0, "c": 3.1}, "frequency_below_which_heat_is_carried_in_100_nm_grains_cm-1": {"50%": 48, "90%": 97}, "percent_of_heat_by_the_lowest_three_branches_in_100_nm_grains": 70, "lattice_thermal_diffusivity_mm2_per_s": 4.1, "isochoric_heat_capacity_MJ_per_m3_K": 1.7, "heat_carriers": {"median_free_path_nm": 170, "median_speed_km_per_s": 2.4, "median_lifetime_ps": 66, "percent_of_heat_capacity_that_carries_half_the_heat": 0.47}, "frequency_below_which_heat_is_carried_cm-1": {"50%": 31, "90%": 73}, "percent_of_heat_by_frequency_cm-1": {"0 to 20": 22, "20 to 30": 26, "30 to 40": 17, "40 to 50": 11, "50 to 60": 9, "60 to 70": 4, "70 to 80": 4, "80 to 90": 2, "90 to 100": 1, "over 100": 4}, "percent_of_heat_by_branch": {"1": 35, "2": 28, "3": 23, "4": 1, "5": 2, "6": 2, "7 to 24": 8}, "modes_that_carry_the_most_heat": [{"branch": 3, "at": "q = (1/5, 0, 0)", "equivalent_wavevectors": 2, "frequency_cm-1": 23, "speed_km_per_s": 3.9, "lifetime_ps": 230, "percent_of_heat": 3.5}, {"branch": 3, "at": "q = (0, 1/11, 0)", "equivalent_wavevectors": 2, "frequency_cm-1": 22, "speed_km_per_s": 4.0, "lifetime_ps": 190, "percent_of_heat": 2.9}, {"branch": 3, "at": "q = (1/5, 1/11, 0)", "equivalent_wavevectors": 4, "frequency_cm-1": 35, "speed_km_per_s": 4.2, "lifetime_ps": 76, "percent_of_heat": 2.2}, {"branch": 3, "at": "q = (0, 0, 1/11)", "equivalent_wavevectors": 2, "frequency_cm-1": 25, "speed_km_per_s": 4.3, "lifetime_ps": 120, "percent_of_heat": 2.2}, {"branch": 3, "at": "q = (1/5, 0, −1/11)", "equivalent_wavevectors": 2, "frequency_cm-1": 27, "speed_km_per_s": 4.3, "lifetime_ps": 120, "percent_of_heat": 2.2}, {"branch": 1, "at": "q = (0, 0, 1/11)", "equivalent_wavevectors": 2, "frequency_cm-1": 13, "speed_km_per_s": 2.6, "lifetime_ps": 300, "percent_of_heat": 2.1}, {"branch": 1, "at": "q = (1/5, 0, 0)", "equivalent_wavevectors": 2, "frequency_cm-1": 15, "speed_km_per_s": 2.6, "lifetime_ps": 320, "percent_of_heat": 2.1}, {"branch": 1, "at": "q = (1/5, 0, −1/11)", "equivalent_wavevectors": 2, "frequency_cm-1": 12, "speed_km_per_s": 2.4, "lifetime_ps": 340, "percent_of_heat": 1.9}], "heat_capacity_weighted_anharmonic_linewidth_percent_of_frequency": 1.7, "cubic_forces_at_classical_thermal_displacements_percent_of_harmonic": 21, "four_phonon_percent_of_heat_carrying_phonons_scattering": 13, "tunnelling_percent_of_conductivity": 2}, "structure": {"cell": {"a": 12.648, "b": 5.708, "c": 5.725, "beta": 116.41}, "sites": [["Cu", "4c", 0.1316, 0, 0.8688], ["Ga", "4c", 0.1282, 0.5232, 0.388], ["Te", "2a", 0, 0.2506, 0], ["Se", "2b", 0, 0.7701, 0.5], ["Se", "4c", 0.2498, 0.2641, 0.7513]], "relaxed_in": "r²SCAN", "starting_structure": "a calculated one from the Open Quantum Materials Database"}, "ground_state": {"method": "r²SCAN", "program": "dft", "energy_above_hull_meV_per_atom": 14, "magnetic_order": "none"}, "notes_on_the_results": {"notes": ["The conductivity would be 15% higher without four-phonon scattering, and 1% lower in the relaxation-time approximation.", "Our own correction for the longest sound waves, which phono3py's mesh samples poorly, gives 16% of the conductivity.", "Tunnelling isn't calculated again for the mean values without four-phonon scattering, with one isotope of each element and in grains, but is held at 0.11 W/(m K).", "By the fitted force constants, the lowest optical mode at Γ is 63 cm⁻¹, with 48% of its kinetic energy on Cu, 25% on Se (17% on Se2) and 17% on Te; and the lowest mode of the waves that double the cell, at q = (1/2, 1/2, 1/2), is 50 cm⁻¹, with 32% of its kinetic energy on Cu, 27% on Te, 26% on Se (17% on Se1) and 15% on Ga.", "A separate calculation of its harmonic spectrum, by frozen waves, found no imaginary mode at its own wavevectors."]}, "run_times": {"this_property": ["Drawing of randomly displaced supercells: 2 s on 4 vCPUs (AMD EPYC).", "r²SCAN single point, 100 runs: from 11 s (32 atoms, 12 k-points) to 41 s (40 atoms, 12 k-points) on 16 vCPUs, summing to 28 min.", "r²SCAN single point, 82 runs: from 21 s (24 atoms, 9 k-points) to 56 s (40 atoms, 6 k-points) on 4 vCPUs (AMD EPYC), summing to 50 min.", "r²SCAN DFPT permittivity and Born charges with their ground state (8 atoms, 200 k-points, further k-points of its own for the field's response): 3.7 min on 16 vCPUs (AMD EPYC).", "phono3py and FourPhonon, phonon Boltzmann transport with three-phonon scattering and randomly sampled four-phonon processes, after a fit of force constants to given forces (8 atoms, 1,210 three-phonon q-points): 11 min on 16 vCPUs (AMD EPYC).", "Together these used 15 vCPU-hours."]}}